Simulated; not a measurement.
{"formula": "CaPdF6", "space_group": "R-3m", "property": "electric field gradients and quadrupole couplings", "method": {"name": "r²SCAN", "program": "dft", "known_error": "In our tests on 74 crystals, 83 quadrupole couplings of various elements lay typically 10% from the measured ones, and within 25% four times in five, though small ones can be far off."}, "notes": ["The gradients are for atoms at rest. Vzz is the tensor's principal value of largest size. A coupling is the size of eQVzz/h, for the isotope's tabulated quadrupole moment Q (Stone, IAEA, INDC(NDS)-0833, 2021).", "The remaining notes are on the crystal's structure and ground state.", "In our tests on compounds of Rh, Ir, Pd, Pt or Au with oxygen or a halogen, the gap in r²SCAN was typically 30 to 50% narrower than HSE06's, which may itself be too wide."], "caution": "The crystal's structure or ground state is in some doubt; see the notes after the results.", "structure": {"cell": {"a": 7.059, "c": 6.781}, "sites": [["Ca", "3a", 0, 0, 0], ["Pd", "3b", 0, 0, 0.5], ["F", "18h", 0.1202, 0.8798, 0.6795]], "relaxed_in": "r²SCAN", "starting_structure": "a calculated one from the Alexandria database"}, "values": {"sites": {"Ca": {"Vzz_1e21_V_per_m2": 0.29, "asymmetry": 0.0, "Vzz_axis": "along c", "isotope": "43Ca", "quadrupole_coupling_size_MHz": 0.287, "highest_NQR_line_MHz": 0.062}, "Pd": {"Vzz_1e21_V_per_m2": null}, "F": {"Vzz_1e21_V_per_m2": 21.0, "asymmetry": 0.31}}}, "ground_state": {"method": "r²SCAN", "program": "dft", "energy_above_hull_meV_per_atom": 48, "magnetic_order": "none"}, "notes_on_the_results": {"notes": ["In 10²¹ V/m², Vzz comes out as +2.31 (asymmetry 0.00) at Pd. That isn't given as a value, since it's what is left of large parts that cancel, on which our codes have disagreed.", "The remaining notes are on the crystal's structure and ground state.", "The crystal lies 48 meV per atom above another structure of this formula, a measured one (COD 1537399) in space group R-3."]}, "run_times": {"this_property": ["r²SCAN single point with electric field gradients (8 atoms, 432 k-points): 7 s on 4 vCPUs (AMD EPYC)."]}}